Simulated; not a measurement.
{"formula": "LiMg2RuH7", "space_group": "P6_3/mmc", "property": "point defect", "of": {"defect": "Fe on Mg's site"}, "method": {"name": "r²SCAN supercell at one k-point, searched from several starting structures in PBEsol, corrected for its size, and set against HSE06's band edges", "program": "VASP 6.6.1, with our DFT code for the band edges and the permittivity, and pydefect 0.10.1 for the correction", "known_error": "Twenty-nine levels of Ti to Cu, nearly all in tetrahedral semiconductors, were 0.2 eV from measured ones on average, but both in gaps of over 3.5 eV were 0.8 too high; formation energies were 0.5 eV off for Schottky and Frenkel pairs, nearly all in halides, and a like calculation of neutral oxygen vacancies was 0.8 eV off."}, "notes": ["Charges from +4 to −2 were calculated, in a supercell of 88 atoms whose images lie 9.4 Å apart. There, at one mean-value k-point, away from Γ, VASP relaxed 43 defect structures with PBEsol, and then, with r²SCAN, the best at each charge that the defect held. A relaxation stops, often at its first step in the second functional, once it is predicted to gain under 4 meV more in the first or 8 meV in the second, and that gain is counted. One that runs out of steps may have up to 50 meV left. The size correction (after Kumagai and Oba) uses a static permittivity of 6 to 22 by axis.", "An electron that might trap itself beside it wasn't sought. Only the nearest neighbours are listed, so longer bonds may be left out.", "The remaining notes are on the crystal's structure and ground state.", "The gap in r²SCAN is typically 20 to 30% too narrow, by our tests."], "caution": "Some of these results are doubtful; see the notes after them.", "values": {"stable_charges": null, "transition_levels": null, "formation_energy_with_fermi_level_at_valence_band_top_eV": null, "formation_energy_with_fermi_level_in_mid_gap_eV": null}, "structure": {"cell": {"a": 4.676, "c": 10.605}, "sites": [["Li", "2b", 0, 0, 0.25], ["Mg", "4f", "1/3", "2/3", 0.0755], ["Ru", "2a", 0, 0, 0], ["H", "2c", "1/3", "2/3", 0.25], ["H", "12k", 0.1658, 0.3316, 0.5951]], "relaxed_in": "r²SCAN", "starting_structure": "a measured one, of the deuterated compound, from the Crystallography Open Database"}, "ground_state": {"method": "r²SCAN", "program": "our DFT code", "energy_above_hull_meV_per_atom": 0, "magnetic_order": "none"}, "notes_on_the_results": {"notes": ["The band edges are HSE06's, by our DFT code, 4.5 eV apart. Aligned by the mean electrostatic potential, HSE06's valence-band top lies 0.70 eV below r²SCAN's, and its conduction-band bottom 0.34 eV above r²SCAN's, whose gap is 3.51 eV with the supercell's settings. Unless it is said below, a deep level stays put while those edges move, so its depth changes by that edge's shift.", "The defect's levels aren't settled, since at a charge of +4 a run didn't finish or didn't settle.", "The study goes on without counting those runs of the defect, so none of the numbers below is settled. That leaves no calculated state at a charge of +4, though one there may be stable. It may lie far lower, so any formation energy below may be far too high, and any charge beyond those that were calculated is a guess. As the Fermi level rises through the gap, the defect's charge goes from +3 to +2, then 0, then −1, then −2. (+3/+2) lies 0.89 eV above the valence-band top and 3.66 eV below the conduction-band bottom. (+2/0) lies 2.09 eV above the valence-band top and 2.46 eV below the conduction-band bottom. It takes more than one electron at once (negative U), and there the charge +1 lies 0.12 eV higher. (0/−1) lies 3.37 eV above the valence-band top and 1.18 eV below the conduction-band bottom. (−1/−2) lies 4.32 eV above the valence-band top and 0.23 eV below the conduction-band bottom.", "At a charge of 0, with four unpaired electrons and 91% of the atoms' spin on one Fe, it has 5 H at 1.77 to 2.14 Å, where Mg had 3 H at 1.85 to 2.26 Å. At a charge of −1, with three unpaired electrons and 95% of the atoms' spin on one Fe, it has 4 H at 1.73 to 2.02 Å, where Mg had 1 H at 1.85 Å, and lies 0.3 Å off the site. At a charge of +2, with four unpaired electrons and 89% of the atoms' spin on one Fe, it has 6 H at 1.87 to 2.25 Å, where Mg had 2 H at 1.85 to 2.35 Å, and lies 0.5 Å off the site, and one H atom has moved 2.0 Å off its site. At a charge of −2, with two unpaired electrons and 88% of the atoms' spin on one Fe, it has 4 H at 1.65 to 1.98 Å, where Mg had 1 H at 1.85 Å, and lies 0.7 Å off the site. At a charge of +3, with five unpaired electrons and 80% of the atoms' spin on one Fe, it has 6 H at 1.90 to 2.16 Å, where Mg had 2 H at 1.85 to 2.35 Å, and lies 0.5 Å off the site, and one H atom has moved 2.0 Å off its site.", "Formation energy, not settled: 2.29 eV with the Fermi level in mid-gap (−2.77 eV at the valence-band top and 0.89 eV at the conduction-band bottom), with chemical potentials, counted from the elements at 0 K, of 0.00 eV for Fe and −0.12 eV for Mg, in equilibrium with elemental Fe, solid LiH from the Materials Project, solid Li₄RuH₆ from the Materials Project and solid Mg₂RuH₄ from the Materials Project. By these energies the crystal can't form from H₂ at 1000 K and 1 bar (−0.71 eV for H), so the growth that needs the least of that gas is taken, whether or not it is the best. Where the energy is below zero, the defect would form until it had moved the Fermi level.", "At a charge of +2 the defect can capture an electron from the conduction-band bottom, which frees 2.33 eV. Its luminescence isn't settled, since its levels aren't, so these numbers are only for information. The atoms then rearrange, by 5.4 amu^½ Å in mass-weighted distance, and give 1.91 eV to phonons, so the emission peaks at 0.42 eV. Of that relaxation, 0.33 eV is the correction for the cell's size, mostly for the ions' polarisation beyond it. The motion and its forces are only those within the cell. An atom moves by 1.5 Å or more, so that distance is too long if a like site lies nearer. By the forces that set off that motion, the phonons' mean energy is 39 meV, and so the Huang–Rhys factor is 49. That makes the band 0.65 eV wide at half its height in the cold, and 0.81 eV at 300 K. The two states' parabolas cross 0.02 eV up, which is the classical barrier to capture without light. Any error in HSE06's gap passes into these energies. This capture is at the level (+2/+1), 2.21 eV above the valence-band top and 2.33 eV below the conduction-band bottom. That isn't among the levels above, since the state at a charge of +1 misses being stable by 0.12 eV where it comes nearest. In that state, with five unpaired electrons and 81% of the atoms' spin on one Fe, it has 4 H at 1.74 to 2.11 Å, where Mg had 2 H at 1.85 to 2.26 Å.", "Where Fe has a partly filled d or f shell, its levels are less sure, since r²SCAN misplaces such a shell. That near the conduction-band bottom, and at so high a charge, (−1/−2) may not lie in the gap at all, given the error of the correction for the cell's size."]}, "run_times": {"this_property": ["Our DFT code, r²SCAN single point (22 atoms, 75 k-points): 7 s on 4 vCPUs (Intel Xeon).", "Our DFT code, HSE06 single point with band energies (22 atoms, 32 k-points, bands at 1 k-point): 15 s on 16 vCPUs (Intel Xeon).", "Our DFT code, r²SCAN single point with band energies (22 atoms, 108 k-points, bands at 4 k-points): 9 s on 4 vCPUs (Intel Xeon).", "Our DFT code, r²SCAN DFPT Γ-point phonons, permittivity and Born charges with their ground state (22 atoms, 75 k-points, further k-points of its own for the field's response): 27 s on 16 vCPUs (AMD EPYC).", "pydefect, finite-size charge corrections, 45 runs: 2 to 4 s each on 4 vCPUs, summing to 2.1 min.", "Its runs, timed or not, include those on the perfect crystal, and any on an element, but not those behind its hull of competing phases."]}}